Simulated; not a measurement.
{"formula": "C12H14CdN4O7S", "space_group": "Cc", "property": "electric field gradients and quadrupole couplings", "method": {"name": "r²SCAN+rVV10", "program": "dft", "known_error": "In our tests on 74 crystals, 83 quadrupole couplings of various elements lay typically 10% from the measured ones, and within 25% four times in five, though small ones can be far off."}, "notes": ["The gradients are for atoms at rest. Vzz is the tensor's principal value of largest size. A coupling is the size of eQVzz/h, for the isotope's tabulated quadrupole moment Q (Stone, IAEA, INDC(NDS)-0833, 2021). A site's number counts its element's sites in the structure's order.", "Our tests had no ²H, and no ¹⁴N in a molecule. Where water or a CH₃, NH₃ or NH₄ group turns, a measured coupling is an average, and can be far smaller.", "The remaining notes are on the crystal's structure and ground state.", "The gap in r²SCAN+rVV10 is typically 20 to 30% too narrow, by our tests."], "caution": "Some of these results are doubtful; see the notes after them.", "structure": {"cell": {"a": 7.39, "b": 30.304, "c": 8.011, "beta": 115.97}, "sites": [["Cd", "4a", -0.0008, 0.1749, -0.0029], ["C", "4a", 0.0266, 0.4708, 0.1742], ["C", "4a", 0.0735, 0.3603, 0.4559], ["C", "4a", 0.1215, 0.2878, 0.5457], ["C", "4a", 0.1504, 0.4421, 0.7609], ["C", "4a", 0.2185, 0.4833, 0.2001], ["C", "4a", 0.2454, 0.1015, 0.8798], ["C", "4a", 0.2802, 0.4732, 0.7445], ["C", "4a", 0.3158, 0.0798, 0.2422], ["C", "4a", 0.3806, 0.1409, 0.9452], ["C", "4a", 0.3958, 0.0019, 0.1883], ["C", "4a", 0.43, 0.2134, 0.0368], ["C", "4a", 0.4567, 0.0457, 0.2313], ["O", "4a", 0.0335, 0.134, 0.3614], ["O", "4a", 0.1419, 0.3365, 0.9086], ["O", "4a", 0.1732, 0.1926, 0.3107], ["O", "4a", 0.2082, 0.1783, 0.5886], ["O", "4a", 0.2664, 0.3786, 0.1531], ["O", "4a", 0.308, 0.3074, 0.1814], ["O", "4a", 0.4893, 0.2491, 0.4936], ["N", "4a", 0.1372, 0.1675, 0.4234], ["N", "4a", 0.1913, 0.3248, 0.5047], ["N", "4a", 0.2371, 0.3418, 0.0773], ["N", "4a", 0.3118, 0.1779, 0.9871], ["H", "4a", 0.1038, 0.2698, 0.0663], ["H", "4a", 0.133, 0.3902, 0.4239], ["H", "4a", 0.131, 0.1071, 0.7375], ["H", "4a", 0.2003, 0.4084, 0.7995], ["H", "4a", 0.2185, 0.2591, 0.5863], ["H", "4a", 0.2444, 0.0076, 0.6645], ["H", "4a", 0.2401, 0.0689, 0.3252], ["H", "4a", 0.3171, 0.459, 0.1842], ["H", "4a", 0.3324, 0.0722, 0.8821], ["H", "4a", 0.3737, 0.2434, 0.0712], ["H", "4a", 0.394, 0.1107, 0.2996], ["H", "4a", 0.3766, 0.2292, 0.4244], ["H", "4a", 0.43, 0.4633, 0.7665], ["H", "4a", 0.4798, 0.0632, 0.64], ["S", "4a", 0.1064, 0.0903, 0.0135]], "relaxed_in": "r²SCAN+rVV10", "starting_structure": "a measured one from the Crystallography Open Database"}, "values": {"sites": {"Cd": {"Vzz_1e21_V_per_m2": -7.17, "asymmetry": 0.41}, "C1": {"Vzz_1e21_V_per_m2": 2.88, "asymmetry": 0.19}, "C2": {"Vzz_1e21_V_per_m2": 2.75, "asymmetry": 0.78}, "C3": {"Vzz_1e21_V_per_m2": 3.16, "asymmetry": 0.88}, "C4": {"Vzz_1e21_V_per_m2": 3.11, "asymmetry": 0.1}, "C5": {"Vzz_1e21_V_per_m2": 3.23, "asymmetry": 0.05}, "C6": {"Vzz_1e21_V_per_m2": 2.47, "asymmetry": 0.58}, "C7": {"Vzz_1e21_V_per_m2": 2.92, "asymmetry": 0.24}, "C8": {"Vzz_1e21_V_per_m2": 2.98, "asymmetry": 0.33}, "C9": {"Vzz_1e21_V_per_m2": 2.82, "asymmetry": 0.59}, "C10": {"Vzz_1e21_V_per_m2": 2.64, "asymmetry": 0.29}, "C11": {"Vzz_1e21_V_per_m2": 3.35, "asymmetry": 0.81}, "C12": {"Vzz_1e21_V_per_m2": 2.36, "asymmetry": 0.67}, "O1": {"Vzz_1e21_V_per_m2": 20.9, "asymmetry": 0.95, "isotope": "17O", "quadrupole_coupling_size_MHz": 12.9, "highest_NQR_line_MHz": 3.44}, "O2": {"Vzz_1e21_V_per_m2": -21.2, "asymmetry": 0.95, "isotope": "17O", "quadrupole_coupling_size_MHz": 13.1, "highest_NQR_line_MHz": 3.49}, "O3": {"Vzz_1e21_V_per_m2": 22.2, "asymmetry": 0.42, "isotope": "17O", "quadrupole_coupling_size_MHz": 13.8, "highest_NQR_line_MHz": 4.0}, "O4": {"Vzz_1e21_V_per_m2": 20.9, "asymmetry": 0.99, "isotope": "17O", "quadrupole_coupling_size_MHz": 12.9, "highest_NQR_line_MHz": 3.42}, "O5": {"Vzz_1e21_V_per_m2": 21.0, "asymmetry": 0.93, "isotope": "17O", "quadrupole_coupling_size_MHz": 13.0, "highest_NQR_line_MHz": 3.47}, "O6": {"Vzz_1e21_V_per_m2": 22.1, "asymmetry": 0.46, "isotope": "17O", "quadrupole_coupling_size_MHz": 13.7, "highest_NQR_line_MHz": 3.96}, "O7": {"Vzz_1e21_V_per_m2": -14.9, "asymmetry": 0.62, "isotope": "17O", "quadrupole_coupling_size_MHz": 9.24, "highest_NQR_line_MHz": 2.6}, "N1": {"Vzz_1e21_V_per_m2": 0.81, "asymmetry": 0.17, "Vzz_axis": "towards a neighbouring O", "isotope": "14N", "quadrupole_coupling_size_MHz": 0.399, "highest_NQR_line_MHz": 0.316}, "N2": {"Vzz_1e21_V_per_m2": -7.98, "asymmetry": 0.45, "Vzz_axis": "along a", "isotope": "14N", "quadrupole_coupling_size_MHz": 3.94, "highest_NQR_line_MHz": 3.4}, "N3": {"Vzz_1e21_V_per_m2": 0.66, "asymmetry": 0.12, "Vzz_axis": "towards a neighbouring O", "isotope": "14N", "quadrupole_coupling_size_MHz": 0.326, "highest_NQR_line_MHz": 0.255}, "N4": {"Vzz_1e21_V_per_m2": -7.82, "asymmetry": 0.34, "Vzz_axis": "along a", "isotope": "14N", "quadrupole_coupling_size_MHz": 3.87, "highest_NQR_line_MHz": 3.23}, "H1": {"Vzz_1e21_V_per_m2": 3.59, "asymmetry": 0.16, "isotope": "2H", "quadrupole_coupling_size_MHz": 0.248, "highest_NQR_line_MHz": 0.196}, "H2": {"Vzz_1e21_V_per_m2": 2.75, "asymmetry": 0.1, "isotope": "2H", "quadrupole_coupling_size_MHz": 0.19, "highest_NQR_line_MHz": 0.147}, "H3": {"Vzz_1e21_V_per_m2": 2.61, "asymmetry": 0.02, "isotope": "2H", "quadrupole_coupling_size_MHz": 0.181, "highest_NQR_line_MHz": 0.136}, "H4": {"Vzz_1e21_V_per_m2": 2.78, "asymmetry": 0.06, "isotope": "2H", "quadrupole_coupling_size_MHz": 0.192, "highest_NQR_line_MHz": 0.147}, "H5": {"Vzz_1e21_V_per_m2": 2.7, "asymmetry": 0.06, "isotope": "2H", "quadrupole_coupling_size_MHz": 0.186, "highest_NQR_line_MHz": 0.143}, "H6": {"Vzz_1e21_V_per_m2": 2.85, "asymmetry": 0.07, "isotope": "2H", "quadrupole_coupling_size_MHz": 0.197, "highest_NQR_line_MHz": 0.151}, "H7": {"Vzz_1e21_V_per_m2": 2.77, "asymmetry": 0.04, "isotope": "2H", "quadrupole_coupling_size_MHz": 0.191, "highest_NQR_line_MHz": 0.145}, "H8": {"Vzz_1e21_V_per_m2": 2.92, "asymmetry": 0.06, "isotope": "2H", "quadrupole_coupling_size_MHz": 0.202, "highest_NQR_line_MHz": 0.154}, "H9": {"Vzz_1e21_V_per_m2": 2.69, "asymmetry": 0.05, "isotope": "2H", "quadrupole_coupling_size_MHz": 0.186, "highest_NQR_line_MHz": 0.142}, "H10": {"Vzz_1e21_V_per_m2": 2.7, "asymmetry": 0.08, "isotope": "2H", "quadrupole_coupling_size_MHz": 0.187, "highest_NQR_line_MHz": 0.144}, "H11": {"Vzz_1e21_V_per_m2": 2.63, "asymmetry": 0.02, "isotope": "2H", "quadrupole_coupling_size_MHz": 0.182, "highest_NQR_line_MHz": 0.137}, "H12": {"Vzz_1e21_V_per_m2": 3.41, "asymmetry": 0.14, "isotope": "2H", "quadrupole_coupling_size_MHz": 0.235, "highest_NQR_line_MHz": 0.185}, "H13": {"Vzz_1e21_V_per_m2": 2.93, "asymmetry": 0.06, "isotope": "2H", "quadrupole_coupling_size_MHz": 0.203, "highest_NQR_line_MHz": 0.155}, "H14": {"Vzz_1e21_V_per_m2": 2.88, "asymmetry": 0.04, "isotope": "2H", "quadrupole_coupling_size_MHz": 0.199, "highest_NQR_line_MHz": 0.152}, "S": {"Vzz_1e21_V_per_m2": -22.1, "asymmetry": 0.7, "isotope": "33S", "quadrupole_coupling_size_MHz": 37.2, "highest_NQR_line_MHz": 20.0}}}, "ground_state": {"method": "r²SCAN+rVV10", "program": "dft", "energy_above_hull_meV_per_atom": 421, "magnetic_order": "none"}, "notes_on_the_results": {"notes": ["By Löwdin's projections, N1's p orbital along the axis of Vzz holds 0.98 electrons, and the two across it 1.07 each on average; N2's p orbital along the axis of Vzz holds 1.60 electrons, and the two across it 1.16 each on average; N4's p orbital along the axis of Vzz holds 1.60 electrons, and the two across it 1.17 each on average. These counts move charge from anions to cations, so they compare only between sites with like neighbours, and to about 0.03 electron. In our tests such counts followed large changes of a gradient, but not always those of about 10%.", "Where the asymmetry is near 1, Vzz's sign and axis say little."]}, "run_times": {"this_property": ["r²SCAN+rVV10 single point with electric field gradients (78 atoms, 60 k-points): 68 s on 16 vCPUs (AMD EPYC).", "r²SCAN+rVV10 single point (78 atoms, 60 k-points): 1.8 min on 16 vCPUs (AMD EPYC).", "Together these used 47 vCPU-minutes."]}}